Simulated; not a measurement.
{"title": "Diffusion of Ge through IrSi, by Si vacancies", "series": ["Ge in silicides, on a non-metal's site", "Guests in IrSi, on the Si site"], "method": "Plane-wave PAW DFT in our DFT code, in a neutral periodic cell of the ideal crystal, of fixed size, at 0 K, with no zero-point energy or spin–orbit coupling. The learned potential PET-OMat-S 1.0 proposed starting structures, and gives none of the values. r²SCAN relaxed them with quicker settings: a 2×2×2 k-mesh, a smearing of 0.2 eV, coarser grids, larger cores for a host's late metals, and plane waves that fade out around 390 eV. r²SCAN's energies are single points at those structures, on a 6×6×5 mesh (interpolated from a coarser one) with that cutoff at 570 eV and a search for lower electronic and magnetic states, and are extrapolated from a smearing of 0.1 eV to none. PBEsol, RPBE and optB86b-vdW gave single points on the coarse mesh, with spin only where r²SCAN has moments and with those structures stretched to each one's own lattice, and take r²SCAN's correction for the mesh. As a second code, VASP repeated r²SCAN's single points on the coarse mesh, at 600 eV and with its own PAW datasets, and takes the same correction. It's left out where its run seems to have lost the guest's moment, or didn't converge.", "search": "The potential found 24 forms and tried 95 paths between them. r²SCAN then made 18 relaxations, screened the saddles that could matter by single points, and made 8 climbing-image elastic bands, from bent starts. No saddle's vibrations were calculated. The search allows one vacancy, within 4.9 Å of the guest, and at most one host atom on a wrong site, so it leaves out clusters of vacancies. This is diffusion through the perfect lattice, while in a real film grain boundaries are often much faster.", "definitions": "The migration barrier is the highest saddle of the lowest path found on which the guest can travel without end, over the defect's lowest form. The pair has to travel as a whole, so the vacancy must also get round the guest, or leave it and come back. A binding energy is positive where the two attract. The activation energies are the highest saddle over the lone guest on its site, with and without the cost of making the vacancy, and hold at low temperature while few guests are paired. But where a vacancy costs less than the binding energy, most guests on these sites are paired in equilibrium, so the one with equilibrium vacancies counts from the pair, and equals the migration barrier. Clusters aren't allowed for. A guest that prefers another sort of site has to pay that difference too. A removed host atom goes to a reservoir at either of two limits. Each is where the host meets that pure element (face-centred cubic Ir; diamond-cubic Si) or, if that comes first, where the other element's vacancies cost nothing. Each method has its own limits, which are named as in r²SCAN. These are outer bounds, which ignore antisites, the host's other compounds and any that the guest would form. A relaxation volume is by how much the defect would swell the crystal at a fixed shape (which the bulk modulus also assumes), and directions are on the conventional cell's three axes.", "known_errors": "Against measurements, the main method's activation energies with equilibrium vacancies, taken at a pure element's chemical potential or midway between the two and not at these records' narrower limits, were 51% off on average (2.25 eV, and at worst 101% too high, for Mo in MoSi₂) for 10 cases in TiC, ZrC, NbC, NiAl, MoSi₂, TiSi₂, CoSi₂ and TiN, and 9 were too high. That misses our mark for the values. The other functionals erred alike. The cell's size and the search's limits explain a part. The rest, which wasn't tested, is probably that real samples are off stoichiometry, and diffuse by clusters of defects or along boundaries. So diffusion in a real film may be many decades faster. The barrier wasn't checked apart from the other terms. In tests, a final mesh 1.6 times as dense moved 9 barriers by 0.01 eV on average (0.4% of their size, and 0.03 eV at most), and 21 vacancies' formation energies by 0.03 eV on average (1.4% of their size, and 0.13 eV at most). Cells of twice the size moved 14 barriers by 0.09 eV on average (3.0% of their size, and 0.39 eV at most), and 12 vacancies' formation energies by 0.07 eV on average (2.3% of their size, and 0.29 eV at most). VASP in our DFT code's place moved 7 barriers by 0.01 eV on average (0.3% of their size, and 0.02 eV at most), and 4 vacancies' formation energies by 0.01 eV on average (0.3% of their size, and 0.02 eV at most). The search can miss a lower path or form. Of 53 routes that a test searched again, twice as hard and with other potentials, 4 ended with a saddle or a resting form over 0.1 eV lower, and 2 with one that much higher, by up to 23% of the barrier. Binding energies are less sure in proportion. The denser mesh moved 7 of them by 0.03 eV on average (9% of their size, and 0.06 eV at most), and the larger cells moved 10 by 0.04 eV (10%, and 0.14 eV at most).", "host": {"name": "IrSi", "structure": "MnP type", "space_group": "Pnma (62)", "r²SCAN lattice constants, Å": [5.54, 3.259, 6.265], "r²SCAN bulk modulus, GPa": 242, "supercell": "96 sites, at least 11.61 Å from their images", "formation energy, eV per atom": {"r²SCAN": -0.73, "PBEsol": -0.73, "RPBE": -0.66, "optB86b-vdW": -0.65, "r²SCAN in VASP": -0.73}, "r²SCAN mean Bader charges, e": {"Ir": -1.32, "Si": 1.32}, "r²SCAN chemical potentials, in eV from the pure elements'": {"Ir-rich": {"Ir": 0.0, "Si": -1.46}, "Si-rich": {"Ir": -1.46, "Si": 0.0}}}, "values": {"migration barrier, eV": {"r²SCAN": 1.33, "PBEsol": 1.32, "RPBE": 1.25, "optB86b-vdW": 1.31, "r²SCAN in VASP": 1.33}, "vacancy's formation energy, eV": {"against pure Si": {"PBEsol": 3.62, "RPBE": 3.24, "optB86b-vdW": 3.47}, "Ir-rich": {"PBEsol": 2.17, "RPBE": 1.91, "optB86b-vdW": 2.17}, "Si-rich": {"PBEsol": 3.62, "RPBE": 3.24, "optB86b-vdW": 3.47}}, "activation energy with equilibrium vacancies, eV": {"Ir-rich": {"PBEsol": 3.4, "RPBE": 3.04, "optB86b-vdW": 3.37}, "Si-rich": {"r²SCAN": 4.75, "PBEsol": 4.86, "RPBE": 4.37, "optB86b-vdW": 4.67, "r²SCAN in VASP": 4.75}}, "binding energy of the lowest pair, eV": {"r²SCAN": 0.1, "PBEsol": 0.09, "RPBE": 0.12, "optB86b-vdW": 0.11, "r²SCAN in VASP": 0.1}, "activation energy at a fixed concentration of vacancies, eV": {"r²SCAN": 1.23, "PBEsol": 1.23, "RPBE": 1.13, "optB86b-vdW": 1.2, "r²SCAN in VASP": 1.23}, "r²SCAN binding energy of a pair 4.87 Å apart, partly with the quicker settings, eV": -0.01, "the path's highest hop that moves the guest": {"in which": "the guest moves 2.4 Å", "its top over the lowest pair, eV": {"r²SCAN": 1.12, "PBEsol": 1.06, "RPBE": 0.98, "optB86b-vdW": 1.05, "r²SCAN in VASP": 1.13}}, "directions": "That barrier is for travel along [0 1 0] or any equivalent. A vacancy that goes further than 4.9 Å from the guest wasn't tried, and might open more directions at that barrier.", "migration barrier in all three dimensions (an upper bound), eV": {"r²SCAN": 1.96, "PBEsol": 2.03, "RPBE": 1.85, "optB86b-vdW": 1.93, "r²SCAN in VASP": 1.97}}, "rates": {"about": "Each is log₁₀ of a rate in s⁻¹, as ν exp(−E/kT) with that functional's energy. ν is 8.9 THz, the frequency in a sine-shaped well of the limiting hop's r²SCAN height, length and mass. That leaves out the entropy and the number of equivalent hops, which can add two or more decades, and an error of 0.1 eV is 0.75 decades at 400 °C.", "one pair's passages over the highest saddle": {"100 °C": {"r²SCAN": -5.0, "PBEsol": -4.9, "RPBE": -3.9, "optB86b-vdW": -4.7}, "400 °C": {"r²SCAN": 3.0, "PBEsol": 3.0, "RPBE": 3.6, "optB86b-vdW": 3.1}, "800 °C": {"r²SCAN": 6.7, "PBEsol": 6.7, "RPBE": 7.1, "optB86b-vdW": 6.8}}}, "the lowest form, in r²SCAN": {"form": "The guest is on a site of Si, 0.17 Å from its centre. Empty site: Si (2.6 Å from the guest).", "guest's nearest atoms' distances, Å": {"Ir": [2.48, 2.51, 2.52, 2.55, 2.64, 2.76], "Si": [2.67, 3.05]}, "guest's Bader charge, e": 0.54, "guest's Bader volume, Å³": 13.4, "guest's moment, μB": 0.0, "relaxation volume, Å³": -2.2, "atoms around the guest (x y z from it, Å)": "Ir -0.89 -1.67 1.61; Ir -0.92 1.83 1.45; Ir -0.86 0.11 -2.36; Ir 1.91 0.11 -1.69; Ir 1.88 -1.60 0.94; Si -1.90 1.69 -0.81; Ir 1.86 1.83 0.89; Si 0.07 -3.04 -0.09; Si 0.12 3.38 -0.04; Si -2.58 0.09 2.31"}, "the highest saddle, in r²SCAN": {"on a hop in which": "an atom of Si moves 1.7 Å", "that atom's nearest atoms' distances, Å": {"Ir": [2.32, 2.36, 2.37, 2.41, 2.9], "Ge": [2.42], "Si": [2.88]}, "guest's nearest atoms' distances, Å": {"Si": [2.42, 3.09], "Ir": [2.44, 2.5, 2.51, 2.56, 2.58, 2.67]}, "guest's Bader charge, e": 0.5, "guest's Bader volume, Å³": 12.6, "guest's moment, μB": 0.0, "relaxation volume, Å³": 0.9, "atoms around the guest (x y z from it, Å)": "Si -2.29 0.67 -0.41; Ir 1.64 0.07 -1.80; Ir -1.18 -1.62 1.50; Ir 1.60 -1.74 0.85; Ir 1.58 1.85 0.82; Ir -1.22 1.75 1.45; Ir -1.17 0.07 -2.40; Si -0.24 -3.07 -0.17; Si -0.23 3.25 -0.17; Si 2.53 0.06 2.18"}, "path": {"about": "Energies here are r²SCAN's with the quicker settings, over form A, which is the lowest with the final ones. These hops can be repeated without end, and each round advances the guest by 1.63 Å along [0 1 0] on average.", "forms": {"A": {"energy, eV": 0.0, "form": "The guest is on a site of Si, 0.17 Å from its centre. Empty site: Si (2.6 Å from the guest)."}, "B": {"energy, eV": 1.1, "form": "The guest is on a site of Si, 0.27 Å from its centre. Empty or shared sites: Si (2.9 Å from the guest), Si (2.9 Å from the guest). An atom of Si (2.4 Å from the guest) lies off the sites, 2.34 Å from an atom of Ir."}}, "hops": [{"from": "A", "to": "B", "in which": "an atom of Si moves 1.7 Å", "top, eV": 1.33}, {"from": "B", "to": "A", "in which": "an atom of Si moves 1.7 Å", "top, eV": 1.33}, {"from": "A", "to": "A", "in which": "the guest moves 2.4 Å", "top, eV": 1.14}]}, "run_times": ["r²SCAN relaxation of the perfect supercell, in our DFT code (96 atoms): 40 s on 16 vCPUs (AMD EPYC).", "r²SCAN single points at the full cutoff, on the fine mesh with a search for lower electronic states, and on the coarse mesh, in our DFT code, 11 runs (95 to 96 atoms): 31 to 41 s each on one H100.", "single points in PBEsol, RPBE, optB86b-vdW, in our DFT code, 4 runs (95 to 96 atoms): 10 to 38 s each on one H100.", "relaxations of a reference crystal or molecule in each functional, in our DFT code, 8 runs (1 to 8 atoms): 8 to 105 s each on 8 vCPUs (AMD EPYC, AMD EPYC 9755, Intel Xeon Platinum 8488C).", "a search for forms and paths with the learned potential PET-OMat-S 1.0, which only proposes structures (95 atoms): 936 s on 8 vCPUs (AMD EPYC).", "a stretch of the search for the lowest path, which is many r²SCAN relaxations and elastic bands, in our DFT code (95 atoms): 139 s on one H100.", "a search for single sites' forms with the learned potential PET-OMat-S 1.0, which only proposes structures, 2 runs (95 to 96 atoms): 57 to 325 s each on 4 vCPUs (AMD EPYC).", "r²SCAN relaxations of one site, in our DFT code, 2 runs (95 to 96 atoms): 76 to 155 s each on 8 vCPUs (AMD EPYC, Intel Xeon Platinum 8488C)."]}